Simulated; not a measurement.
{"formula": "Ta5MnFe4", "space_group": "P4/mmm", "property": "electric field gradients and quadrupole couplings", "method": {"name": "r²SCAN", "program": "dft", "known_error": "In our tests on 74 crystals, none a known magnet or with a U, 83 quadrupole couplings lay typically 10% from the measured ones, but small ones can be far off, and in four salts with nearly degenerate d orbitals Fe's Mössbauer splittings were mostly 1.6 to 3 times too large."}, "notes": ["The gradients are for atoms at rest. Vzz is the tensor's principal value of largest size. A coupling is the size of eQVzz/h, for the isotope's tabulated quadrupole moment Q (Stone, IAEA, INDC(NDS)-0833, 2021). A site's number counts its element's sites in the structure's order.", "Spin–orbit coupling is left out, which can move the gradients at and beside Ta. In our tests it moved some heavy elements' by next to nothing, and Bi's in Bi₂Se₃ by over half.", "The gradients are those of the magnetic state, whose order, uneven filling of the orbitals or slight distortion can give a site a gradient or an asymmetry that the structure's symmetry forbids. Where it makes a site's atoms differ, the largest is given. An NQR line leaves out the hyperfine field of that order, which would split it.", "The remaining notes are on the crystal's structure and ground state.", "r²SCAN puts the magnetic metals Cr, Fe and Co too low in energy beside many of their compounds, so one that has been made can seem unstable, most of all where that element is among its competing phases.", "r²SCAN can give a metal moments that are too large, or that the real one lacks, and can choose the wrong order."], "caution": "Some of these results are doubtful; see the notes after them.", "values": {"sites": {"Ta1": {"Vzz_1e21_V_per_m2": -0.12, "asymmetry": 0.0, "isotope": "181Ta", "quadrupole_coupling_size_MHz": 8.89, "highest_NQR_line_MHz": 1.91}, "Ta2": {"Vzz_1e21_V_per_m2": 0.19, "asymmetry": 0.0, "isotope": "181Ta", "quadrupole_coupling_size_MHz": 14.6, "highest_NQR_line_MHz": 3.13}, "Ta3": {"Vzz_1e21_V_per_m2": 1.22, "asymmetry": 0.0, "isotope": "181Ta", "quadrupole_coupling_size_MHz": 93.5, "highest_NQR_line_MHz": 20.0}, "Mn": {"Vzz_1e21_V_per_m2": -0.22, "asymmetry": 0.0, "Vzz_axis": "along c", "isotope": "55Mn", "quadrupole_coupling_size_MHz": 1.79, "highest_NQR_line_MHz": 0.537}, "Fe1": {"Vzz_1e21_V_per_m2": 0.13, "asymmetry": 0.0}, "Fe2": {"Vzz_1e21_V_per_m2": -0.3, "asymmetry": 0.0}}}, "structure": {"cell": {"a": 3.056, "c": 15.31}, "sites": [["Ta", "1a", 0, 0, 0], ["Ta", "2g", 0, 0, 0.2005], ["Ta", "2g", 0, 0, 0.4009], ["Mn", "1d", 0.5, 0.5, 0.5], ["Fe", "2h", 0.5, 0.5, 0.1004], ["Fe", "2h", 0.5, 0.5, 0.3016]], "relaxed_in": "r²SCAN", "starting_structure": "a calculated one from the Alexandria database"}, "ground_state": {"method": "r²SCAN", "program": "dft", "energy_above_hull_meV_per_atom": 38, "magnetic_order": "ferromagnetic"}, "notes_on_the_results": {"notes": ["At Mn, a coarser mesh of k-points changes the gradient by 10%.", "By Löwdin's projections, Mn's d orbitals hold 5.98 electrons, and dxy + dx²−y² − (dxz + dyz)/2 − dz² is −0.02, with z along the axis of Vzz. These counts move charge from anions to cations, so they compare only between sites with like neighbours, and to about 0.03 electron. A positive imbalance makes Vzz more positive, but uneven p orbitals, which aren't counted, often outweigh it.", "At Ta1, Ta2, Ta3, Fe1 and Fe2, a coarser mesh of k-points may change the gradient by up to a quarter, or by 0.04 × 10²¹ V/m² where it is small."]}, "run_times": {"this_property": ["r²SCAN single point with electric field gradients, 2 runs (10 atoms, spin-polarised): 48 s (1,350 k-points) and 63 s (2,888 k-points) on 16 vCPUs (AMD EPYC).", "r²SCAN single point (10 atoms, 676 k-points, spin-polarised): 28 s on 16 vCPUs (AMD EPYC).", "Together these used 37 vCPU-minutes."]}}